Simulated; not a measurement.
{"formula": "Tl2U2O7", "space_group": "C2/m", "property": "relaxed structure and formation energy", "method": {"name": "r²SCAN", "program": "dft", "known_error": "On compounds of Pa to Cm in our tests, with or without rVV10, it missed over 50 measured formation enthalpies by 0.07 to 0.08 eV per atom and 147 volumes by 2.2% on average. Its competing phases and elements may have used any of our builds. Put on one zero, their energies agreed within 0.13 meV per atom in nine of ten, but about one magnetic run in fifty ended in another state."}, "notes": ["A learned potential took the relaxation's first steps, and DFT finished it. No distortion of lower symmetry was looked for, except any that an order of spins or orbitals brings, so the crystal may be unstable against one.", "The values with spin–orbit coupling rest on a further run, with no atom moved. All the others leave it out. With Pa to Cm we haven't tested the coupling's effect on the formation energy against measurement, and it can differ much between functionals and between programs.", "The hull is built from a list of measured and predicted phases of these elements, in the same method. Most of those were relaxed by a learned potential and then loosely by DFT, which in a few left the potential's cell as it was.", "In our tests the cohesive energies of Th to Cm missed by up to 1 eV per atom.", "Without spin–orbit coupling, which lowers free atoms of Tl, Pb, Bi and Po, the cohesive energy is too high.", "A label such as O1 counts that element's sites, in the structure's order.", "The formation energy is relative to hcp Tl, α-U and O₂ molecules.", "Uranium has no stable isotope, so this crystal is radioactive.", "Where empty 5f levels set the gap, that in r²SCAN can be far narrower than a hybrid functional's, and we haven't tested it against measurement.", "With spin–orbit coupling a gap in r²SCAN is usually too narrow, so it needn't be nearer the real one than the gap without."], "values": {"formation_energy_eV_per_atom": -2.636, "energy_above_hull_meV_per_atom": 33, "cohesive_energy_eV_per_atom": 5.82, "band_gap_eV": 1.73, "gap_is_direct": true, "least_direct_gap_eV": 1.73, "density_g_per_cm3": 8.27, "volume_Å3_per_atom": 18.2, "magnetic_order": "none", "formation_energy_with_spin_orbit_eV_per_atom": -2.634, "band_gap_with_spin_orbit_eV": 1.27, "least_direct_gap_with_spin_orbit_eV": 1.27, "dimensions_of_bonding": 3, "is_polar": false, "nearest_neighbours_Å": {"U–O": 1.85, "Tl–O": 2.61}, "neighbours": {"Tl": "5 O (1 at 2.61, 2 at 2.85 and 2 at 2.93 Å) [3 more O at 3.49 to 3.57 Å]", "U": "6 O (2 at 1.85 to 1.88 and 4 at 2.14 to 2.30 Å, the nearest two 179° apart) [UO₆ octahedron, uneven bonds, angles 74 to 106°]", "O1": "2 U at 2.14 Å (180° apart)", "O2": "1 U at 1.85 Å and 2 Tl at 2.85 Å", "O3": "1 U at 1.88 Å and 3 Tl (1 at 2.61 and 2 at 2.93 Å)", "O4": "3 U (2 at 2.25 and 1 at 2.30 Å)"}, "shortest_distances_of_other_pairs_Å": {"Tl–Tl": 3.56, "U–U": 3.64}, "lowest_mixture_of_other_formulas": [{"formula": "Tl2UO4", "space_group": "Cmce", "share_of_atoms": 0.636, "formation_energy_eV_per_atom": -2.272, "structure_is_from": "our own calculations"}, {"formula": "UO3", "space_group": "I4/mmm", "share_of_atoms": 0.364, "formation_energy_eV_per_atom": -3.24, "structure_is_from": "our own calculations"}], "energy_above_that_mixture_meV_per_atom": -12}, "structure": {"cell": {"a": 14.393, "b": 4.325, "c": 6.926, "beta": 111.75}, "sites": [["Tl", "4i", 0.3861, 0, 0.545], ["U", "4i", 0.1478, 0, 0.9969], ["O", "2a", 0, 0, 0], ["O", "4i", 0.0984, 0, 0.7092], ["O", "4i", 0.1995, 0, 0.2892], ["O", "4i", 0.3086, 0, 0.0047]], "relaxed_in": "r²SCAN", "before_relaxation": {"source": "a calculated one, made by putting other elements into a structure from the Materials Project or the Crystallography Open Database and relaxing it with the learned potential PET-OMat", "space_group": "C2/m", "cell": {"a": 14.402, "b": 4.347, "c": 7.171, "beta": 110.64}, "sites": [["Tl", "4i", 0.3819, 0, 0.533], ["U", "4i", 0.1477, 0, 0.9969], ["O", "2a", 0, 0, 0], ["O", "4i", 0.0994, 0, 0.7167], ["O", "4i", 0.1963, 0, 0.2808], ["O", "4i", 0.3081, 0, 0.0039]]}}, "notes_on_the_results": {"notes": ["Through its 5 O, Tl shares edges with 4 Tl, and corners with 5 U. Through its 6 O, U shares edges with 2 U, and corners with 5 Tl and 3 U (U–O–U 147 to 180°).", "The crystal lies 33 meV per atom above another structure of this formula, one built by analogy with a form of Ba₂U₂O₇, in space group Imma. That structure has a formation energy of −2.669 eV per atom and 17.6 Å³ per atom, and is listed with 22 atoms in its primitive cell. On its own mesh of k-points, that structure's gap is 1.9 eV in r²SCAN.", "No moments survive from a start with parallel spins.", "The band gap is direct, at Γ. The conduction bands are as low at the zone-boundary point k = (0, 0, 0.5), to within 0.01 eV. Here k is in the reciprocal axes of the conventional cell."]}, "run_times": {"relaxation_and_ground_state": ["The learned potential PET-OMat, first guess at the structure, which DFT may not use (11 atoms): 7 s on 4 vCPUs (AMD EPYC).", "r²SCAN single point, 2 runs (11 atoms): 5 s (36 k-points) and 15 s (48 k-points, spin-polarised) on 4 vCPUs.", "r²SCAN relaxation (11 atoms, 48 k-points, 11 steps): 45 s on 4 vCPUs (AMD EPYC).", "r²SCAN relaxation (11 atoms, 192 k-points, 2 steps): 32 s on 16 vCPUs (Intel Xeon).", "r²SCAN single point with band energies (11 atoms, 48 k-points, bands at 110 k-points): 15 s on 16 vCPUs (Intel Xeon).", "r²SCAN single point with band energies (11 atoms, 48 k-points, bands at 20 k-points): 10 s on 4 vCPUs (Intel Xeon).", "r²SCAN+SOC single point with band energies, 2 runs (11 atoms, 36 k-points): 8 s (bands at 10 k-points) and 15 s (with a search for the band edges over many further k-points) on 16 vCPUs (Intel Xeon).", "Together these used 24 vCPU-minutes."]}}